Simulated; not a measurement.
{"fragment": "CHCHCCHCHCHC", "formula": "C7H5", "face": "Rh(111)", "about": "Part of a network of reactions for the thermal atomic layer deposition of Rh on itself. The slab was cut from the crystal at rev-vdW-DF2's lattice (a = 3.811 Å), and is 6.6 Å thick, with its lowest 50% of atoms held. In rev-vdW-DF2's tests of this slab with Cl, CO and an adatom, a finer k-mesh than the energies' moved an energy of adsorption by up to 0.01 eV (0.6%), a wider cell (where the site was the same) by 0.04 eV (2.1%), and more held layers by 0.06 eV (3.0%), where the percentages are of those energies' mean size. The clean slab has no moment in rev-vdW-DF2, but r²SCAN+rVV10 has a magnetic state that is 3 meV an atom lower, which isn't used.", "method": "Plane-wave PAW DFT. rev-vdW-DF2 made the structures and vibrations, from starts that learned potentials proposed, and r²SCAN+rVV10, optB88-vdW and RPBE are single points on those structures. optB88-vdW is close kin to rev-vdW-DF2, so their agreement shows little, and RPBE has no dispersion, so it binds large fragments too weakly. A star marks what is adsorbed. Each fragment is alone in its cell on a clean face, where a film that grows is crowded and rough. Energies are electronic, with no zero-point energy unless they say so. The slab is Rh64, with its lowest 32 atoms held, in a cell of 1.01 nm² by 22.5 Å, with a dipole correction. Its k-mesh is 2×2 shifted for structures and 3×3 shifted for energies, which are extrapolated from a Gaussian smearing of 0.2 eV. Each energy had a search for lower electronic states. rev-vdW-DF2's also tested for a magnet, and the other methods have spin only where it found one. Free molecules and solids were relaxed in rev-vdW-DF2 too, in cells and meshes of their own, and each method has one cutoff for them and the slab. Atoms count as bonded within 1.22 times the sum of their covalent radii plus 0.1 Å, and hollows of different stacking aren't told apart. Wavenumbers are with the slab held still, so by the reduced mass the stretch of a bond to one of its atoms is too low, by up to about half where that atom is much the lighter.", "search": "The learned potential PET-MAD relaxed 112 starts, which were made by docking it at random sites. It then tried 96 changes to the lowest. Another learned potential relaxed 144 more starts. DFT relaxed 2 of the proposed structures.", "known_errors": ["Against 9 binding energies of H, O and small molecules on Ru, Rh and Ir, derived from measurements, the mean absolute error was 0.33 eV (29% of the mean size) in rev-vdW-DF2, 0.49 (43%) in r²SCAN+rVV10, 0.33 (29%) in optB88-vdW and 0.29 (25%) in RPBE. In rev-vdW-DF2, all of them were too strong. RPBE's error is mostly that of NH₃ and two alkanes, which it binds too weakly or not at all. In rev-vdW-DF2, 7 differences between them of over 0.2 eV (0.61 on average) were 25% off, and 100% had the right sign. So rev-vdW-DF2 missed our pass mark (0.2 eV and 25%, with differences under 50% off and 85% right in sign). Trends between faces are barely tested. No measured case had a halogen, a precursor or a large ligand, or was on Mo or a compound.", "A random 75 early fragments were searched again, about three times as hard and from another seed. In rev-vdW-DF2 that found a state over 0.1 eV lower (3% of a mean formation energy) in 6 of them, by at most 0.8 eV. The larger ones among them had had about 50 to 65 starts on PET-MAD, where later ones have 112."], "first_starts_that_became_something_else_on_PET-MAD": {"cyclo[C(CHCH)CCHCHCH]*": 6, "cyclo[CCHCHCCHCHCH]*": 4, "cyclo[C(CHCHCHC)CHCH]*": 3, "CHCCCHCHCHC* + H*": 3, "others": 6}, "formation_energy_eV": {"reaction": "7 CH4(g) → CHCHCCHCHCHC* + 11.5 H2(g)", "rev-vdW-DF2": 6.17, "r²SCAN+rVV10": 6.79, "optB88-vdW": 6.38, "RPBE": 8.87, "range": "2.70 eV, 38% of their mean size (0.62 eV without RPBE)", "signs": "agree"}, "in_rev-vdW-DF2": {"bonded": "C to 3 Rh; C to 1 Rh (×4); C to 2 Rh (×2)", "bonds_to_the_slab_Å": {"C1–Rh(s)": [1.96, 1.97, 2.06], "C2–Rh(s)": [2.17], "C4–Rh(s)": [2.35], "C6–Rh(s)": [2.17], "C8–Rh(s)": [2.05, 2.11], "C9–Rh(s)": [2.21], "C11–Rh(s)": [2.01, 2.11]}, "own_bonds_Å": {"C1–C2": 1.43, "C2–C4": 1.46, "C4–C6": 1.42, "C6–C8": 1.45, "C8–C9": 1.43, "C9–C11": 1.45}, "bader_charge_e": -0.69, "bader_charges_e": {"C1": -0.33, "C2": -0.06, "C4": -0.05, "C6": -0.07, "C8": -0.17, "C9": -0.07, "C11": -0.22}, "work_function_eV": {"clean": 5.43, "with_it": 4.52}, "d_band_centre_of_the_bonded_atoms_when_clean_eV": -1.77, "largest_move_of_a_slab_atom_Å": 0.23, "wavenumbers_cm-1": "156 203 259 290 317 359 406 428 476 489 503 527 553 587 635 768 775 806 844 902 933 984 1068 1133 1150 1160 1177 1322 1333 1375 1410 2940 2956 3007 3040 3069", "poses_and_their_eV_above_it_on_the_structures_mesh": [["C to 3 Rh; C to 1 Rh (×4); C to 2 Rh (×2)", 0.0], ["C to 3 Rh; C to 1 Rh (×4); C to 2 Rh (×2)", 0.04]], "structure_Å": "C1 0.00 0.00 1.28; C2 -0.86 -0.79 2.10; H3 -1.64 -0.33 2.72; C4 -0.57 -2.20 2.31; H5 -1.34 -2.77 2.85; C6 0.71 -2.80 2.20; H7 0.87 -3.74 2.75; C8 1.88 -2.11 1.68; C9 3.19 -2.52 2.08; H10 3.26 -3.28 2.88; C11 4.42 -1.90 1.63; H12 5.21 -1.70 2.38; Rh(s) -1.42 -0.77 0.01; Rh(s) -0.02 1.59 0.13; Rh(s) 1.44 -0.78 0.18; Rh(s) -0.10 -3.14 0.21; Rh(s) 2.67 -3.17 0.04; Rh(s) 5.36 -3.06 0.13; Rh(s) 4.09 -0.69 0.07"}, "run_times": ["a search for a fragment's poses with the learned potential PET-MAD (76 atoms): 575 s on 16 vCPUs (Intel Xeon).", "relaxations with a learned potential, and not DFT (76 atoms): 24 s on one shared H100.", "rev-vdW-DF2 relaxation of a slab, 3 runs (64 to 76 atoms): 27 to 245 s each on 16 vCPUs (AMD EPYC, Intel Xeon).", "rev-vdW-DF2 single point on a slab, with a search for lower electronic states, 3 runs (64 to 76 atoms): 21 to 254 s each on 16 vCPUs (AMD EPYC).", "r²SCAN+rVV10 single point on a slab, with a search for lower electronic states, 2 runs (64 to 76 atoms): 103 to 299 s each on 16 vCPUs (AMD EPYC, Intel Xeon).", "optB88-vdW single point on a slab, with a search for lower electronic states, 2 runs (64 to 76 atoms): 43 to 50 s each on 16 vCPUs (AMD EPYC).", "RPBE single point on a slab, with a search for lower electronic states, 2 runs (64 to 76 atoms): 26 to 49 s each on 16 vCPUs (AMD EPYC).", "rev-vdW-DF2 force constants of an adsorbate by finite differences in the DFT code, 2 runs (76 atoms): 428 to 591 s each on 16 vCPUs (AMD EPYC)."]}